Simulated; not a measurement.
{"formula": "Ag2BeBr4", "space_group": "I-42m", "property": "effective masses", "method": {"name": "r²SCAN+rVV10 without spin–orbit coupling or phonons, as the bare bands' conductivity masses, averaged over each edge's carriers at 300 K", "program": "The DFT code and BoltzTraP2 26.3.1", "known_error": "In our tests against HSE06 with spin–orbit coupling, r²SCAN's mean masses were 8% off for the electrons of 12 semiconductors and 13% off for the holes of nine, which were mostly too light."}, "notes": ["A carrier's mass is the harmonic mean over directions.", "The distance to the next band is the least at one k-point, among the states within 0.1 eV of the edge.", "Spin–orbit coupling splits a degenerate valence top, and can make the holes' density-of-states mass lighter.", "The remaining notes are on the crystal's structure and ground state.", "r²SCAN+rVV10 puts Cu's and Ag's filled d levels too high, so such a compound's gap is typically 1 to 2 eV too narrow, and can close."], "structure": {"cell": {"a": 5.949, "c": 11.052}, "sites": [["Ag", "4d", 0, 0.5, 0.25], ["Be", "2a", 0, 0, 0], ["Br", "8i", 0.2238, 0.2238, 0.1019]], "relaxed_in": "r²SCAN+rVV10", "starting_structure": "a calculated one, made by putting other elements into a structure from the Materials Project or the Crystallography Open Database and relaxing it with the learned potential PET-OMat"}, "values": {"electron_mass_mₑ": 0.32, "electron_density_of_states_mass_mₑ": 0.31, "effective_density_of_conduction_states_at_300_K_per_cm3": 4.4e+18, "conduction_bottom_at": "Γ", "distance_to_the_next_conduction_band_eV": 2.56, "hole_mass_mₑ": 1.8, "hole_masses_by_direction_mₑ": {"in the ab plane": 1.7, "along c": 1.9}, "hole_density_of_states_mass_mₑ": 2.7, "effective_density_of_valence_states_at_300_K_per_cm3": 1.1e+20, "valence_top_at": "Γ", "distance_to_the_next_valence_band_eV": 0.0}, "ground_state": {"method": "r²SCAN+rVV10", "program": "dft", "energy_above_hull_meV_per_atom": 43, "magnetic_order": "none"}, "notes_on_the_results": {"notes": ["Two bands meet at the valence top, to within 5 meV."]}, "run_times": {"this_property": ["r²SCAN+rVV10 single point with band energies, 2 runs (7 atoms, 75 k-points): 11 s (bands at 30 k-points) and 12 s (bands at 39 k-points) on 4 vCPUs (Intel Xeon).", "r²SCAN+rVV10 single point with band energies, 4 runs (7 atoms, 75 k-points): from 8 s (bands at 320 k-points) to 13 s (bands at 166 k-points) on 16 vCPUs, summing to 44 s.", "BoltzTraP2, band interpolation and Boltzmann transport (7 atoms, 4 bands, 470 irreducible k-points): 10 s on 4 vCPUs (AMD EPYC).", "Together these used 14 vCPU-minutes."]}}